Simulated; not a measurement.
{"formula": "Sc2Ag3Zn4", "space_group": "P-3m1", "property": "optical response and colour of a metal", "method": {"name": "r²SCAN", "program": "dft", "known_error": "In our tests on 21 metals, its reflectance near 633 nm missed the measured one by 4 percentage points in the median, but by 19 to 28 in copper, TiN and AuAl₂, and in an earlier test by 38 in VN."}, "notes": ["The spectrum is that of independent particles, without local fields or spin–orbit coupling. The free electrons' damping isn't calculated, but taken as 0.1 eV. The transitions between bands are smeared by 0.1 eV, and their lifetimes, which would smooth peaks and dips, are left out.", "A reflectance is a flat surface's at normal incidence, and the colour is that of its mirror reflection in daylight. They and ε are means over polarisations. The film is free-standing and has that mean ε, and the sunlight is AM1.5G. The sphere is far smaller than the wavelength, and a value for a range is a mean over photon energy. The dip is the lowest clear local minimum from 390 to 750 nm, and its place is only rough.", "r²SCAN puts the filled d bands of Ag too high, so any transitions from them begin too low, in a true metal by some tenths of an eV.", "The lowest plasmon is taken as the first energy at which ε₁ rises through zero with an ε₂ under 2, or under 5 if that zero is sharp. The strongest peak of energy loss can lie far higher. Over 8 eV ε₁ often grazes zero, so the plasmon can be many eV wide, and another zero could have counted. Its energy hasn't been tested against measurement."], "structure": {"cell": {"a": 4.536, "c": 8.405}, "sites": [["Sc", "2d", "1/3", "2/3", 0.2265], ["Ag", "1a", 0, 0, 0], ["Ag", "2d", "1/3", "2/3", 0.5787], ["Zn", "2c", 0, 0, 0.3499], ["Zn", "2d", "1/3", "2/3", 0.8994]], "relaxed_in": "r²SCAN", "starting_structure": "a calculated one from the Alexandria database"}, "values": {"unscreened_plasma_energy_of_free_electrons_eV": 4.11, "least_unscreened_plasma_energy_over_polarisations_eV": 3.87, "polarisation_of_plasmon_and_onset": "none, as they are those of the mean ε", "lowest_plasmon_eV": 11.66, "interband_onset_eV": null, "reflectance_percent": {"450 nm": 44, "550 nm": 54, "633 nm": 57, "650 nm": 59}, "permittivity_at_633_nm": {"ε1": -5.7, "ε2": 14}, "dip_in_reflectance": {"wavelength_nm": 410, "reflectance_percent": 38}, "interband_ε2": {"0.5 eV": 76, "0.75 eV": 42, "1 eV": 32, "1.25 eV": 26, "1.5 eV": 27, "2 eV": 14, "3 eV": 8.8, "5 eV": 7.1}, "plasmonic_quality_−ε1/ε2_at_633_nm": 0.39, "colour_CIELAB": {"L*": 78, "a*": -1, "b*": 10, "C*": 10}, "sunlight_absorbed_by_an_opaque_piece_percent": 40, "daylight_through_a_10_nm_film_percent": 32, "width_of_hyperbolic_range_eV": 0.0, "absorption_of_a_small_sphere_in_water_um2_per_um3": {"400 to 700 nm": 21, "700 to 1350 nm": 5.4}, "mean_interband_ε2_from_800_to_2500_nm": 36}, "ground_state": {"method": "r²SCAN", "program": "dft", "energy_above_hull_meV_per_atom": 59, "magnetic_order": "none"}, "notes_on_the_results": {"notes": ["The free electrons' plasma energy is 4.11 eV (4.2 across c and 3.9 along c). The mean ε₁ first rises through zero at 2.89 eV, but with an ε₂ of 8.8 that is too damped to count as a plasmon. The lowest zero that is sharp, or has little loss, is the plasmon at 11.66 eV.", "Up to 8 eV, the mean ε₂ of the transitions between bands has a local peak of 13 at 3.6 eV. It is already over 1 at 0.3 eV, the lowest energy that is looked at, so no onset is given. A clear window, in which it stays under 1 just above the plasmon, is looked for only where the plasmon lies under 5 eV.", "At 633 nm, by axis, ε is −3.5 + 14i across c and −10 + 16i along c. Depending on the polarisation, it reflects 53% across c and 65% along c, a contrast of 12 points.", "The absorption of a small sphere of it in water has no strong, clear peak between 0.5 and 5 eV, but rises to 74 μm² per μm³ by 5 eV. The sphere's plasmon needs ε₁ near −3.5 and a small ε₂.", "From 2.75 eV to 3.66 eV, ε₁ is negative for one polarisation and positive for another, and that is the widest of several such stretches. But to count as hyperbolic it has to be larger in size than ε₂ in both, and no such range is 0.05 eV wide. Within that stretch it comes nearest at 2.95 eV, where ε is 2.2 + 8.2i across c and −2.5 + 9.9i along c."]}, "run_times": {"this_property": ["r²SCAN single point with independent-particle optics (9 atoms, 450 k-points, 120 bands, k·p interpolation between the k-points): 86 s on 4 vCPUs (AMD EPYC)."]}}